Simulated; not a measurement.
{"formula": "Li2ReO3", "space_group": "R-3c", "property": "magnetic ordering temperature, exchange couplings and magnons", "method": {"name": "r²SCAN linear response, with a classical Monte Carlo", "program": "The DFT code and UppASD 6.0.2", "known_error": "On insulators it came within a fifth of the measured ordering temperature for 10 of 16 in our first test, but within a quarter for only 3 of 11 in a second, where it gave 0.5 to 5 times the measured one."}, "notes": ["The spins are turned slightly, with all the electrons free to relax, and the energy is mapped on E = −Σ J e·e over pairs of unit vectors, so a positive J favours parallel spins.", "The magnons are from linear spin-wave theory without anisotropy.", "The response is on a k-mesh of 196 points, with 132 empty bands and a smearing of 0.05 eV.", "Moments on 4d and 5d elements, here Re, often shrink when they're turned far, which this model leaves out. Of the insulators on which we first tested this response against measurement, only one had such spins.", "The Curie–Weiss temperature is much rougher than an ordering temperature, and can have the wrong sign where couplings compete.", "A coupling's neighbours are the number of such pairs that an atom of its first site has, on average.", "With the same couplings, quantum spins S would have mean-field and Curie–Weiss temperatures (S + 1)/S times as large as these classical ones.", "The values leave out spin–orbit coupling.", "The remaining notes are on the crystal's structure and ground state.", "A measured crystal that otherwise matches it is reported with a distortion to a lower symmetry, which the calculated one lacks.", "A real form can lie above another if it is made at high pressure or temperature. DFT can also misrank two forms, as r²SCAN puts rutile above anatase, and hcp Co above bcc.", "With spin–orbit coupling a gap in r²SCAN is usually too narrow, so it needn't be nearer the real one than the gap without.", "The magnetic orders were compared without spin–orbit coupling, which is strong on Re, and can change which is lowest.", "r²SCAN can choose the wrong magnetic order, or give one to a crystal that really has none."], "caution": "The crystal's structure or ground state is in some doubt; see the notes after the results.", "values": {"neel_temperature_K": 619, "mean_field_temperature_K": 836, "curie_weiss_temperature_K": -812, "model_keeps_the_order": true, "magnon_bandwidth_meV": 191, "fastest_magnon_speed_km_per_s": 68, "mean_spins_with_what_they_induce_μB": {"Re": 2.43}, "chief_couplings": [{"pair": "Re–Re", "distance_Å": 3.78, "neighbours": 6, "spins": "opposed", "J_meV": -35.7}, {"pair": "Re–Re", "distance_Å": 4.96, "neighbours": 6, "spins": "parallel", "J_meV": -0.6}, {"pair": "Re–Re", "distance_Å": 5.71, "neighbours": 6, "spins": "parallel", "J_meV": -1.3}, {"pair": "Re–Re", "distance_Å": 7.56, "neighbours": 6, "spins": "parallel", "J_meV": 2.4}]}, "structure": {"cell": {"a": 4.959, "c": 14.816}, "sites": [["Li", "12c", 0, 0, 0.1756], ["Re", "6b", 0, 0, 0], ["O", "18e", 0.3515, 0, 0.25]], "relaxed_in": "r²SCAN", "starting_structure": "a measured one from the Crystallography Open Database"}, "ground_state": {"method": "r²SCAN", "program": "dft", "energy_above_hull_meV_per_atom": 123, "magnetic_order": "antiferromagnetic"}, "notes_on_the_results": {"notes": ["In this calculation it is an insulator.", "All of one atom's couplings add up to: Re +216 meV. In such a sum each counts as positive where it favours this order. The model fades them out between 7 and 14 Å, and each sum is of the faded ones, though the chief couplings are given whole. In the model, parallel spins lie 213 meV per spin above this order, with the structure held.", "In the model this order is stable against every small turn, so no spiral, canting or other order lies lower.", "The remaining notes are on the crystal's structure and ground state.", "The crystal's relaxation began in space group R3c with 12 atoms in the primitive cell, and ended within 0.03 Å of the higher symmetry of space group R-3c.", "Another structure of this formula, one built by analogy with a form of Li₂MnO₃, in space group C2/m, lies 96 meV per atom below the crystal.", "Without a U, the gap in r²SCAN of a compound with moments on an open d shell can be several times too narrow."]}, "run_times": {"this_property": ["r²SCAN single point (12 atoms, 196 k-points, spin-polarised, light settings): 10 s on 4 vCPUs (AMD EPYC).", "r²SCAN single point with exchange couplings (12 atoms, 196 k-points, spin-polarised): 69 s on 16 vCPUs (AMD EPYC).", "UppASD, classical Heisenberg Monte Carlo temperature scan with the model's ground state and spin waves (2 spins and 212 couplings per cell, supercells of some thousands of spins): 24 s on 16 vCPUs (AMD EPYC).", "Together these used 25 vCPU-minutes."]}}